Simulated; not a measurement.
{"formula": "PuPoO4", "space_group": "I4_1/amd", "property": "relaxed structure and formation energy", "method": {"name": "r²SCAN", "program": "dft", "known_error": "On compounds of Pa to Cm in our tests, with or without rVV10, it missed over 50 measured formation enthalpies by 0.07 to 0.08 eV per atom and 147 volumes by 2.2% on average."}, "notes": ["DFT took every step of the relaxation. No distortion of lower symmetry was looked for, except any that an order of spins or orbitals brings, so the crystal may be unstable against one.", "The values with spin–orbit coupling rest on a further run, with no atom moved and the spins started along c. All the others leave it out. With Pa to Cm we haven't tested the coupling's effect on the formation energy against measurement, and it can differ much between functionals and between programs.", "The hull is built from a list of measured and predicted phases of these elements, in the same method. Most of those were relaxed by a learned potential and then loosely by DFT, which in a few left the potential's cell as it was.", "In our tests the cohesive energies of Th to Cm missed by up to 1 eV per atom.", "Without spin–orbit coupling, which lowers free atoms of Tl, Pb, Bi and Po, the cohesive energy is too high.", "The density takes Po's mass number as 209.", "The density takes Pu's mass number as 244.", "Nearly all the compounds of Po from which the hull is built are copies of like elements' compounds, so a missing competing phase is likelier than usual.", "A partly filled 5f shell has several states in r²SCAN, and a calculation can end in one that is up to 0.1 eV per atom above the lowest, with another gap and another ranking of the magnetic orders.", "The moments on plutonium are the spins alone, without the orbital moment, which opposes the spin and is usually as large or larger. The real moments on plutonium, and their order, may be quite different, or they may vanish.", "Its gap is called direct or indirect in the zone of the magnetic cell, which is twice as large as the crystal's primitive cell and folds its bands. r²SCAN puts the filled 5f levels of plutonium too high and the empty ones too low, so the real gap may be much wider than r²SCAN's, as it was by 1.5 to 2 eV in our tests of three dioxides.", "r²SCAN can choose the wrong magnetic order, or give one to a crystal that really has none."], "caution": "Some of these results are doubtful; see the notes after them.", "values": {"formation_energy_eV_per_atom": -2.291, "energy_above_hull_meV_per_atom": 44, "cohesive_energy_eV_per_atom": 5.09, "band_gap_eV": 1.13, "gap_is_direct": true, "least_direct_gap_eV": 1.13, "density_g_per_cm3": 10.76, "volume_Å3_per_atom": 13.3, "magnetic_order": "antiferromagnetic", "kind_of_order_is_decided_in_this_method": true, "net_moment_μB_per_formula_unit": 0.0, "formation_energy_with_spin_orbit_eV_per_atom": -2.191, "band_gap_with_spin_orbit_eV": 1.06, "dimensions_of_bonding": 3, "is_polar": false, "nearest_neighbours_Å": {"Po–O": 2.35, "Pu–O": 2.35}, "neighbours": {"Pu": "8 O at 2.35 Å [PuO₈ cube]", "Po": "8 O at 2.35 Å [PoO₈ cube]", "O": "2 Pu at 2.35 Å and 2 Po at 2.35 Å"}, "shortest_distances_of_other_pairs_Å": {"Pu–Pu": 3.83, "Pu–Po": 3.83, "Po–Po": 3.83}, "lowest_mixture_of_other_formulas": [{"formula": "PoO2", "space_group": "Pbca", "share_of_atoms": 0.5, "formation_energy_eV_per_atom": -1.09, "structure_is_by_analogy": true}, {"formula": "PuO2", "space_group": "Fm-3m", "share_of_atoms": 0.5, "formation_energy_eV_per_atom": -3.581, "structure_is_from": "the Materials Project"}], "energy_above_that_mixture_meV_per_atom": 44}, "structure": {"origin_choice": 2, "cell": {"a": 5.435, "c": 10.808}, "sites": [["Pu", "4a", 0, 0.75, 0.125], ["Po", "4b", 0, 0.25, 0.375], ["O", "16f", 0.2493, 0, 0]], "relaxed_in": "r²SCAN", "before_relaxation": {"source": "a calculated one, made by putting other elements into a structure from the Materials Project or the Crystallography Open Database, with its cell estimated from like compounds, by learned potentials and a fit to DFT's volumes", "space_group": "I4_1/amd", "origin_choice": 2, "cell": {"a": 5.476, "c": 10.907}, "sites": [["Pu", "4a", 0, 0.75, 0.125], ["Po", "4b", 0, 0.25, 0.375], ["O", "16f", 0.2428, 0, 0]]}}, "notes_on_the_results": {"notes": ["Through its 8 O, Pu shares edges with 4 Pu and 8 Po. Through its 8 O, Po shares edges with 8 Pu and 4 Po.", "The formation energy is relative to distorted δ-Pu (not its usual form, antiferromagnetic in r²SCAN, unlike the real metal), simple cubic Po and O₂ molecules.", "The PoO₂ in the mixture lies 73 meV per atom below a measured form, which is in space group Fm-3m (COD 1534201).", "Another structure of this formula, one built by analogy in space group P4/mmm, lies 6 meV per atom above the crystal.", "The relaxed crystal is itself among the listed phases, one built by analogy with a form of PaPuO₄.", "Polonium and plutonium have no stable isotopes, so this crystal is radioactive.", "In its magnetic order, a distortion strains the crystal by up to 0.6% and shifts atoms by up to 0.02 Å, which is averaged out in the structure that is given.", "Spin–orbit coupling changes the gap by at most a third, and on average narrows the direct gaps by under a third of the least one, so the bands are taken not to be inverted by it.", "A run with spin–orbit coupling can settle in several states, so it was started both afresh and from the saved density of a run without the coupling. The start from the density gives the values with the coupling, since it ended 35 meV per Pu atom below the fresh start, which had a gap of 1.02 eV. These starts can't rule out a still lower state. Each run that read the density was on the DFT code, and its time includes a repeat of the run that saved it."]}, "run_times": {"relaxation_and_ground_state": ["r²SCAN single point, 10 runs (12 atoms, spin-polarised): from 16 s (75 k-points, light settings) to 62 s (245 k-points) on 4 vCPUs (Intel Xeon), summing to 4.8 min.", "r²SCAN single point, 10 runs (spin-polarised): from 18 s (12 atoms, 600 k-points) to 73 s (24 atoms, 120 k-points) on 16 vCPUs (AMD EPYC), summing to 6.5 min.", "r²SCAN relaxation, 3 runs (spin-polarised): from 58 s (12 atoms, 245 k-points, 8 steps) to 2.3 min (24 atoms, 30 k-points, 10 steps) on 16 vCPUs (AMD EPYC), summing to 4.7 min.", "r²SCAN relaxation (12 atoms, 75 k-points, spin-polarised, 8 steps): 3.8 min on 4 vCPUs (Intel Xeon).", "r²SCAN single point with band energies, 3 runs (24 atoms, spin-polarised): from 43 s (24 k-points, bands at 12 k-points) to 69 s (120 k-points, bands at 78 k-points) on 16 vCPUs, summing to 2.8 min.", "r²SCAN+SOC single point with band energies, 2 runs (24 atoms, 24 k-points): 2.6 min (bands at 12 k-points) and 19 min (with a search for the band edges over many further k-points) on 16 vCPUs (AMD EPYC).", "r²SCAN+SOC single point with band energies, 2 runs (24 atoms, 24 k-points): 15 min (bands at 12 k-points) and 59 min (with a search for the band edges over many further k-points) on 4 vCPUs (Intel Xeon).", "Together these used 15 vCPU-hours."]}}